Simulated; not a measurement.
{"formula": "IO3", "space_group": "P-1", "property": "effective masses", "method": {"name": "r²SCAN+rVV10 without spin–orbit coupling or phonons, as the bare bands' conductivity masses, averaged over each edge's carriers at 300 K", "program": "The DFT code and BoltzTraP2 26.3.1", "known_error": "We have no test on bands as narrow as its holes', whose masses depend strongly on the functional, and whose real carriers often hop as small polarons, while in our tests the electrons' masses of 12 semiconductors were 8% off HSE06's."}, "notes": ["A carrier's mass is the harmonic mean over directions.", "The distance to the next band is the least at one k-point, among the states within 0.1 eV of the edge.", "Coordinates of k are in the reciprocal axes of the conventional cell.", "The remaining notes are on the crystal's structure and ground state.", "The gap in r²SCAN+rVV10 is typically 20 to 30% too narrow, by our tests."], "values": {"electron_mass_mₑ": 0.71, "electron_masses_by_direction_mₑ": {"at 3° from [011]": 0.41, "at 4° from [01−1]": 0.64, "at 4° from the normal to the bc plane": 4.6}, "electron_mass_within_layers_mₑ": 0.5, "electron_density_of_states_mass_mₑ": 1.7, "effective_density_of_conduction_states_at_300_K_per_cm3": 5.4e+19, "conduction_bottom_at": "near k = (0, 0.4, 0.4)", "distance_to_the_next_conduction_band_eV": 0.14, "hole_mass_mₑ": 4.7, "hole_masses_by_direction_mₑ": {"at 14° from [10−1]": 2.3, "at 18° from b": 7.2, "at 24° from [111]": 15}, "hole_mass_within_layers_mₑ": 4.2, "hole_density_of_states_mass_mₑ": 8.7, "effective_density_of_valence_states_at_300_K_per_cm3": 6.4e+20, "valence_top_at": "near k = (0.34, 0.27, −0.24)", "distance_to_the_next_valence_band_eV": 0.01}, "structure": {"cell": {"a": 4.98, "b": 6.718, "c": 6.768, "alpha": 97.29, "beta": 96.67, "gamma": 104.88}, "sites": [["I", "2i", 0.0033, 0.1704, 0.1711], ["I", "2i", 0.2065, 0.3431, 0.7214], ["O", "2i", 0.1529, 0.6947, 0.3541], ["O", "2i", 0.2049, 0.0445, 0.6996], ["O", "2i", 0.2123, 0.366, 0.0195], ["O", "2i", 0.2238, 0.9817, 0.0853], ["O", "2i", 0.2569, 0.6869, 0.7997], ["O", "2i", 0.2658, 0.2901, 0.3931]], "relaxed_in": "r²SCAN+rVV10", "starting_structure": "a calculated one from the Materials Project"}, "ground_state": {"method": "r²SCAN+rVV10", "program": "dft", "energy_above_hull_meV_per_atom": 113, "magnetic_order": "none"}, "run_times": {"this_property": ["r²SCAN+rVV10 single point with band energies, 5 runs (16 atoms, 48 k-points): from 11 s (bands at 136 k-points) to 18 s (bands at 320 k-points) on 16 vCPUs (AMD EPYC), summing to 67 s.", "r²SCAN+rVV10 single point with band energies (16 atoms, 48 k-points, bands at 2 k-points): 8 s on 4 vCPUs (AMD EPYC).", "BoltzTraP2, band interpolation and Boltzmann transport (16 atoms, 8 bands, 654 irreducible k-points): 11 s on 4 vCPUs (AMD EPYC).", "Together these used 19 vCPU-minutes."]}}